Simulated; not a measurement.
{"formula": "K2AgS8O26", "space_group": "P-1", "property": "relaxed structure and formation energy", "method": {"name": "r²SCAN", "program": "dft", "known_error": "On oxides and halides in our tests, it missed measured formation enthalpies by 0.07 eV per atom and volumes by 1% on average. Its competing phases and elements may have used any of our builds. Put on one zero, their energies agreed within 0.13 meV per atom in nine of ten, but about one magnetic run in fifty ended in another state."}, "notes": ["The hull is built from a list of measured and predicted phases of these elements, in the same method. Most of those were relaxed by a learned potential and then loosely by DFT, which in a few left the potential's cell as it was.", "In our tests the cohesive energies of 22 transition metals missed by 0.4 eV per atom on average, and a compound carries its elements' errors in proportion.", "A label such as S1 counts that element's sites, in the structure's order.", "The formation energy is relative to bcc K, fcc Ag, orthorhombic S₈ and O₂ molecules.", "Our list of phases has no other structure of this formula, so none was compared.", "r²SCAN can choose the wrong magnetic order, or give one to a crystal that really has none."], "caution": "Some of these results are doubtful; see the notes after them.", "values": {"formation_energy_eV_per_atom": -1.329, "energy_above_hull_meV_per_atom": 0, "cohesive_energy_eV_per_atom": 4.09, "band_gap_eV": 0.87, "gap_is_direct": false, "least_direct_gap_eV": 1.53, "density_g_per_cm3": 2.59, "volume_Å3_per_atom": 14.87, "magnetic_order": "ferromagnetic", "kind_of_order_is_decided_in_this_method": false, "net_moment_μB_per_formula_unit": 1.0, "dimensions_of_bonding": 3, "is_polar": false, "nearest_neighbours_Å": {"S–O": 1.42, "Ag–O": 2.14, "K–O": 2.77}, "neighbours": {"K": "8 O at 2.77 to 2.94 Å", "Ag": "4 O (2 at 2.14 and 2 at 2.16 Å) [AgO₄ square]", "S1 and S2": "4 O (3 at 1.42 to 1.47 and 1 at 1.76 to 1.77 Å)", "S3 and S4": "4 O at 1.42 to 1.63 Å", "O1, O4, O7, O8, O9, O10, O12 and O13": "1 S at 1.42 to 1.43 Å and 1 K at 2.77 to 2.94 Å", "O2 and O5": "2 S (1 at 1.55 to 1.56 and 1 at 1.76 to 1.77 Å) (122° apart)", "O3 and O6": "1 S at 1.47 Å and 1 Ag at 2.14 to 2.16 Å (S–O–Ag 122 to 134°)", "O11": "2 S at 1.63 Å (126° apart)"}, "lowest_mixture_of_other_formulas": [{"formula": "K2S5O16", "space_group": "Pbcn", "share_of_atoms": 0.622, "formation_energy_eV_per_atom": -1.473, "structure_is_from": "the Materials Project"}, {"formula": "AgS2O7", "space_group": "P-1", "share_of_atoms": 0.27, "formation_energy_eV_per_atom": -1.072, "structure_is_by_analogy": true}, {"formula": "SO3", "space_group": "P2_1/c", "share_of_atoms": 0.108, "formation_energy_eV_per_atom": -1.117, "structure_is_from": "the Materials Project"}], "energy_above_that_mixture_meV_per_atom": -3}, "structure": {"cell": {"a": 7.345, "b": 8.853, "c": 9.082, "alpha": 78.74, "beta": 89.98, "gamma": 72.09}, "sites": [["K", "2i", 0.3744, 0.7275, 0.6482], ["Ag", "1a", 0, 0, 0], ["S", "2i", 0.1218, 0.6794, 0.2875], ["S", "2i", 0.1718, 0.1816, 0.2063], ["S", "2i", 0.2918, 0.212, 0.691], ["S", "2i", 0.3851, 0.3017, 0.9668], ["O", "2i", 0.0252, 0.7455, 0.7713], ["O", "2i", 0.0999, 0.3535, 0.6717], ["O", "2i", 0.0885, 0.7527, 0.1263], ["O", "2i", 0.1401, 0.7827, 0.3853], ["O", "2i", 0.2027, 0.3308, 0.0586], ["O", "2i", 0.2128, 0.0393, 0.1357], ["O", "2i", 0.2426, 0.515, 0.317], ["O", "2i", 0.2644, 0.0648, 0.6733], ["O", "2i", 0.3148, 0.1627, 0.3203], ["O", "2i", 0.3716, 0.4502, 0.8676], ["O", "2i", 0.35, 0.1744, 0.8712], ["O", "2i", 0.4289, 0.2747, 0.6134], ["O", "2i", 0.4474, 0.7884, 0.9387]], "relaxed_in": "r²SCAN", "before_relaxation": {"source": "a guess, made by putting other elements into another crystal's structure, and relaxing or resizing it with learned potentials", "space_group": "P-1", "cell": {"a": 7.467, "b": 8.837, "c": 9.2, "alpha": 73.31, "beta": 88.87, "gamma": 71.96}, "sites": [["K", "2i", 0.3741, 0.7622, 0.6245], ["Ag", "1a", 0, 0, 0], ["S", "2i", 0.1283, 0.6451, 0.2795], ["S", "2i", 0.1748, 0.1389, 0.2228], ["S", "2i", 0.2813, 0.2593, 0.6988], ["S", "2i", 0.3615, 0.3131, 0.9846], ["O", "2i", 0.0191, 0.8055, 0.7468], ["O", "2i", 0.0871, 0.3985, 0.6795], ["O", "2i", 0.0907, 0.7363, 0.1165], ["O", "2i", 0.1438, 0.7386, 0.3795], ["O", "2i", 0.1866, 0.3152, 0.0812], ["O", "2i", 0.2212, 0.0124, 0.1411], ["O", "2i", 0.2517, 0.4786, 0.3074], ["O", "2i", 0.2647, 0.1137, 0.6725], ["O", "2i", 0.3178, 0.1068, 0.3387], ["O", "2i", 0.3318, 0.4775, 0.8896], ["O", "2i", 0.3364, 0.1969, 0.8818], ["O", "2i", 0.4125, 0.3379, 0.6255], ["O", "2i", 0.4678, 0.7821, 0.9232]]}}, "notes_on_the_results": {"notes": ["DFT reaches this structure both by itself and after a learned potential has taken the relaxation's first steps. No distortion of lower symmetry was looked for, except any that an order of spins or orbitals brings, so the crystal may be unstable against one.", "The crystal's relaxation moved far from the starting structure.", "Through its 4 O, Ag shares corners with 4 S. Through their 4 O, S1 and S2 each share corners with 1 Ag and 1 S (S–O–S 122°). Through their 4 O, S3 and S4 each share corners with 2 S (S–O–S 122 to 126°). That count leaves out K.", "The magnetic order is undecided, since the lowest states are too close to rank with confidence. The spins lie 7.3 Å or more apart and hardly couple, so they would be paramagnetic at all but the lowest temperatures.", "The band gap runs from the top of the valence bands at the zone-boundary point k = (0.5, 0, 0) in the majority spin to the bottom of the conduction bands at the zone-boundary point k = (0.5, 0.5, 0.5) in the other. The least direct gap within one spin lies at the zone-boundary point k = (0, 0, 0.5). Here k is in the reciprocal axes of the conventional cell.", "Without a U, the gap in r²SCAN of a compound with moments on an open d shell can be several times too narrow."]}, "run_times": {"relaxation_and_ground_state": ["The learned potential PET-MAD, first guess at the structure, which DFT may not use (37 atoms): 31 s on 4 vCPUs (AMD EPYC).", "r²SCAN single point, 22 runs: from 13 s (37 atoms, 36 k-points, light settings) to 63 s (37 atoms, 96 k-points, spin-polarised) on 16 vCPUs, summing to 11 min.", "r²SCAN relaxation, 2 runs (37 atoms, spin-polarised): 63 s (36 k-points, 9 steps) and 68 s (18 k-points, 18 steps) on 16 vCPUs (Intel Xeon).", "r²SCAN single point with band energies, 2 runs (37 atoms, 80 k-points, spin-polarised): 66 s (bands at 60 k-points) and 2.0 min (bands at 155 k-points) on 16 vCPUs.", "Together these used 4.5 vCPU-hours."]}}